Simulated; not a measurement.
{"formula": "SrNi2Rh", "space_group": "R-3m", "property": "optical response and colour of a metal", "method": {"name": "r²SCAN", "program": "dft", "known_error": "In our tests on 21 metals, its reflectance near 633 nm missed the measured one by 4 percentage points in the median, but by 19 to 28 in copper, TiN and AuAl₂, and in an earlier test by 38 in VN."}, "notes": ["The spectrum is that of independent particles, without local fields or spin–orbit coupling. The free electrons' damping isn't calculated, but taken as 0.1 eV. The transitions between bands are smeared by 0.1 eV, and their lifetimes, which would smooth peaks and dips, are left out.", "These are the figures of the magnetic order that is given, and can change much with that order. The plasma energy and colour can be far off if the moments are false.", "The lowest plasmon is taken as the first energy at which ε₁ rises through zero with an ε₂ under 2, or under 5 if that zero is sharp. The strongest peak of energy loss can lie far higher."], "caution": "The crystal's structure or ground state is in some doubt; see the notes after the results.", "values": {"unscreened_plasma_energy_of_free_electrons_eV": 3.18, "least_unscreened_plasma_energy_over_polarisations_eV": 1.5, "polarisation_of_plasmon_and_onset": "across c", "lowest_plasmon_eV": 7.37, "interband_onset_eV": null, "reflectance_percent": {"450 nm": 53, "550 nm": 57, "633 nm": 59, "650 nm": 60}, "permittivity_at_633_nm": {"ε1": -6.3, "ε2": 14}, "interband_ε2": {"0.5 eV": 31, "0.75 eV": 30, "1 eV": 57, "1.25 eV": 42, "1.5 eV": 24, "2 eV": 14, "3 eV": 10, "5 eV": 4.0}, "plasmonic_quality_−ε1/ε2_at_633_nm": 0.44, "colour_CIELAB": {"L*": 80, "a*": 1, "b*": 3, "C*": 3}, "sunlight_absorbed_by_an_opaque_piece_percent": 42, "daylight_through_a_10_nm_film_percent": 28, "width_of_hyperbolic_range_eV": 0.0, "absorption_of_a_small_sphere_in_water_um2_per_um3": {"400 to 700 nm": 14, "700 to 1350 nm": 2.9}, "mean_interband_ε2_from_800_to_2500_nm": 38}, "structure": {"cell": {"a": 4.16, "c": 15.43}, "sites": [["Sr", "3a", 0, 0, 0], ["Ni", "6c", 0, 0, 0.185], ["Rh", "3b", 0, 0, 0.5]], "relaxed_in": "r²SCAN", "starting_structure": "a calculated one from the Alexandria database"}, "ground_state": {"method": "r²SCAN", "program": "dft", "energy_above_hull_meV_per_atom": 48, "magnetic_order": "ferromagnetic", "kind_of_order_is_decided_in_this_method": false}, "notes_on_the_results": {"notes": ["A reflectance is a flat surface's at normal incidence, and the colour is that of its mirror reflection in daylight. They and ε are means over polarisations. The film is free-standing, and the sunlight is AM1.5G. The sphere is far smaller than the wavelength, and a value for a range is a mean over photon energy.", "The crystal is so anisotropic that the film is calculated from the whole tensor of ε, and not from its mean. The film's value is the daylight that passes through flat grains which are much wider than the wavelength, averaged over all their orientations, for unpolarised light that falls face on. A single crystal 10 nm thick would pass 22 to 33%, depending on its orientation. A film whose grains are far smaller than its thickness would pass 29%, by Bruggeman's effective medium. We haven't tested either model of the grains against a measured film, and grains of a size between them can give a value outside both.", "The free electrons' plasma energy is 3.18 eV (3.7 across c and 1.5 along c). The plasmon is given for light polarised across c, where the crystal conducts best. That polarisation's ε₁ first rises through zero at 0.63 eV, but with an ε₂ of 47 that is too damped to count as a plasmon. The lowest zero that is sharp, or has little loss, is the plasmon at 7.37 eV. By axis, the lowest plasmons are: 7.37 eV (a zero at 0.63 eV is too damped) across c and none under 8 eV (a zero at 0.38 eV is too damped) along c.", "Up to 8 eV, the mean ε₂ of the transitions between bands has a local peak of 58 at 1.0 eV. For light polarised across c, the ε₂ of the transitions between bands is already over 1 at 0.3 eV, the lowest energy that is looked at, so no onset is given. A clear window, in which it stays under 1 just above the plasmon, is looked for only where the plasmon lies under 5 eV.", "At 633 nm, by axis, ε is −15 + 17i across c and 12 + 7.5i along c. Depending on the polarisation, it reflects 72% across c and 35% along c, a contrast of 37 points.", "The absorption of a small sphere of it in water has no strong, clear peak between 0.5 and 5 eV, but rises to 138 μm² per μm³ by 5 eV. The sphere's plasmon needs ε₁ near −3.5 and a small ε₂.", "From 1.06 eV to 3.90 eV, ε₁ is negative for one polarisation and positive for another, and that is the widest of several such stretches. But to count as hyperbolic it has to be larger in size than ε₂ in both, and no such range is 0.05 eV wide. Within that stretch it comes nearest at 1.88 eV, where ε is −17 + 19i across c and 12 + 7.2i along c.", "The remaining notes are on the crystal's structure and ground state.", "The magnetic order is undecided, since the lowest states are too close to rank with confidence. DFT often gives a metal weak moments that the real one lacks, so this one's may not be real."]}, "run_times": {"this_property": ["r²SCAN single point with independent-particle optics (4 atoms, 3,456 k-points, 76 bands, k·p interpolation between the k-points, spin-polarised): 76 s on 16 vCPUs (AMD EPYC)."]}}